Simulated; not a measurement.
{"series": "Permittivity and gap: a (001) superlattice of anatase TiO₂ and ZrO₂, stress-free", "what_changes": "the number of planes of each", "about": "These values are gathered from the members' own records, and the series may have further members that aren't given here. A pair of members is compared in the methods that have both. The methods disagree on it if two put it in opposite orders, each by more than any stated margin, and it's otherwise too close to tell if one is within that margin. Signs are counted likewise. A percentage is null where the mean size is within the margin. Agreement between methods doesn't show that they're right.", "quantities": [{"quantity": "1000 over the mean static permittivity", "methods_and_checks": [{"for": ["TiO₂ alone"], "about": "DFT in VASP at 0 K, in small ordered cells, from structures that the learned potential PET-MAD proposed. Each functional has its own relaxations. A ferroelectric cell's permittivity is that of one frozen domain. So a dopant or strain that makes it more polar can lower it here, and yet raise it at room temperature, by bringing the Curie point nearer. No such permittivity has a check against measurements. Of the checks against measurements that bear on such cells, r²SCAN+rVV10 passed 1 and missed 2, as the members' records say."}, {"for": ["5 and 1", "3 and 1", "2 and 1", "1 and 1", "2 and 2"], "about": "DFT in VASP at 0 K, in small ordered cells, from structures that the learned potential PET-MAD proposed. Each functional has its own relaxations. A ferroelectric cell's permittivity is that of one frozen domain. So a dopant or strain that makes it more polar can lower it here, and yet raise it at room temperature, by bringing the Curie point nearer. No such permittivity has a check against measurements. Of the checks against measurements that bear on such cells, r²SCAN+rVV10 passed 1 and missed 2, as the members' records say. None was of a superlattice."}], "members": [{"member": "TiO₂ alone", "r²SCAN+rVV10": 21.0, "PBEsol": 19.3, "LDA": 22.4}, {"member": "5 and 1", "note": "By formal charges, its ions' shifts give a polarisation in µC/cm² of 1.6 in r²SCAN+rVV10, 2.2 in PBEsol and 0 in the LDA. Its own record lists a doubt.", "r²SCAN+rVV10": 16.8, "PBEsol": 17.2, "LDA": 12.7}, {"member": "3 and 1", "note": "By formal charges, its ions' shifts give a polarisation in µC/cm² of 3.8 in r²SCAN+rVV10, 4.2 in PBEsol and 1.9 in the LDA. Its own record lists a doubt.", "r²SCAN+rVV10": 21.4, "PBEsol": 19.8, "LDA": 12.0}, {"member": "2 and 1", "r²SCAN+rVV10": 27.6, "PBEsol": 24.7, "LDA": 25.1}, {"member": "1 and 1", "note": "By formal charges, its ions' shifts give a polarisation in µC/cm² of 10.8 in r²SCAN+rVV10, 11.5 in PBEsol and 9.4 in the LDA. Its own record lists a doubt.", "r²SCAN+rVV10": 27.0, "PBEsol": 27.9, "LDA": 23.4}, {"member": "2 and 2", "note": "Its own record lists a doubt.", "r²SCAN+rVV10": 37.8, "PBEsol": 35.0, "LDA": 36.3}], "agreement": {"margin": 0.5, "all methods": {"on_each_member's_sign": {"agree": 6, "disagree": 0}, "on_each_pair's_order": {"agree": 12, "disagree": 2, "too_close_to_tell": 1}}, "PBEsol against r²SCAN+rVV10": {"on_each_member's_sign": {"agree": 6, "disagree": 0}, "on_each_pair's_order": {"agree": 13, "disagree": 1, "too_close_to_tell": 1}, "mean_difference": -1.28, "mean_absolute_difference_as_percent_of_the_mean_size": 6.8, "mean_absolute_difference_in_changes_between_members_as_percent_of_their_mean_size": 22.0}, "LDA against r²SCAN+rVV10": {"on_each_member's_sign": {"agree": 6, "disagree": 0}, "on_each_pair's_order": {"agree": 13, "disagree": 1, "too_close_to_tell": 1}, "mean_difference": -3.28, "mean_absolute_difference_as_percent_of_the_mean_size": 14.8, "mean_absolute_difference_in_changes_between_members_as_percent_of_their_mean_size": 48.2}}}, {"quantity": "the gap, in eV", "methods_and_checks": [{"for": ["TiO₂ alone"], "about": "DFT in VASP at 0 K, in small ordered cells, from structures that the learned potential PET-MAD proposed. Each functional has its own relaxations, but for the hybrids and any G₀W₀, which are on the r²SCAN+rVV10 structures. Of the checks against measurements that bear on such cells, HSE06 passed 1 and missed none, as the members' records say."}, {"for": ["5 and 1", "3 and 1", "2 and 1", "1 and 1", "2 and 2"], "about": "DFT in VASP at 0 K, in small ordered cells, from structures that the learned potential PET-MAD proposed. Each functional has its own relaxations, but for the hybrids and any G₀W₀, which are on the r²SCAN+rVV10 structures. Of the checks against measurements that bear on such cells, HSE06 passed 1 and missed none, as the members' records say. None was of a superlattice."}], "members": [{"member": "TiO₂ alone", "r²SCAN+rVV10": 2.55, "PBEsol": 2.14, "LDA": 2.11, "HSE06": 3.69, "dielectric-dependent hybrid": 3.5, "G₀W₀": 3.91}, {"member": "5 and 1", "note": "Its own record lists a doubt.", "r²SCAN+rVV10": 2.46, "PBEsol": 2.09, "LDA": 2.04, "HSE06": 3.6, "dielectric-dependent hybrid": 3.5}, {"member": "3 and 1", "note": "Its own record lists a doubt.", "r²SCAN+rVV10": 2.55, "PBEsol": 2.17, "LDA": 2.08, "HSE06": 3.71, "dielectric-dependent hybrid": 3.68}, {"member": "2 and 1", "r²SCAN+rVV10": 2.79, "PBEsol": 2.42, "LDA": 2.31, "HSE06": 3.96, "dielectric-dependent hybrid": 4.02}, {"member": "1 and 1", "note": "Its own record lists a doubt.", "r²SCAN+rVV10": 2.94, "PBEsol": 2.59, "LDA": 2.48, "HSE06": 4.11, "dielectric-dependent hybrid": 4.3}, {"member": "2 and 2", "note": "Its own record lists a doubt.", "r²SCAN+rVV10": 3.03, "PBEsol": 2.65, "LDA": 2.55, "HSE06": 4.21, "dielectric-dependent hybrid": 4.39}], "agreement": {"margin": 0.02, "all methods": {"on_each_member's_sign": {"agree": 6, "disagree": 0}, "on_each_pair's_order": {"agree": 13, "disagree": 1, "too_close_to_tell": 1}}, "PBEsol against r²SCAN+rVV10": {"on_each_member's_sign": {"agree": 6, "disagree": 0}, "on_each_pair's_order": {"agree": 14, "disagree": 0, "too_close_to_tell": 1}, "mean_difference": -0.377, "mean_absolute_difference_as_percent_of_the_mean_size": 13.8, "mean_absolute_difference_in_changes_between_members_as_percent_of_their_mean_size": 8.0}, "LDA against r²SCAN+rVV10": {"on_each_member's_sign": {"agree": 6, "disagree": 0}, "on_each_pair's_order": {"agree": 14, "disagree": 0, "too_close_to_tell": 1}, "mean_difference": -0.458, "mean_absolute_difference_as_percent_of_the_mean_size": 16.9, "mean_absolute_difference_in_changes_between_members_as_percent_of_their_mean_size": 10.1}, "HSE06 against r²SCAN+rVV10": {"on_each_member's_sign": {"agree": 6, "disagree": 0}, "on_each_pair's_order": {"agree": 14, "disagree": 0, "too_close_to_tell": 1}, "mean_difference": 1.16, "mean_absolute_difference_as_percent_of_the_mean_size": 42.6, "mean_absolute_difference_in_changes_between_members_as_percent_of_their_mean_size": 7.0}, "dielectric-dependent hybrid against r²SCAN+rVV10": {"on_each_member's_sign": {"agree": 6, "disagree": 0}, "on_each_pair's_order": {"agree": 13, "disagree": 0, "too_close_to_tell": 2}, "mean_difference": 1.18, "mean_absolute_difference_as_percent_of_the_mean_size": 43.3, "mean_absolute_difference_in_changes_between_members_as_percent_of_their_mean_size": 73.0}}}, {"quantity": "1000 over the static permittivity normal to the layers", "methods_and_checks": ["DFT in VASP at 0 K, in small ordered cells, from structures that the learned potential PET-MAD proposed. Each functional has its own relaxations. A ferroelectric cell's permittivity is that of one frozen domain. So a dopant or strain that makes it more polar can lower it here, and yet raise it at room temperature, by bringing the Curie point nearer. No such permittivity has a check against measurements. Of the checks against measurements that bear on such cells, r²SCAN+rVV10 passed 1 and missed 2, as the members' records say. None was of a superlattice."], "members": [{"member": "5 and 1", "note": "By formal charges, its ions' shifts give a polarisation in µC/cm² of 1.6 in r²SCAN+rVV10, 2.2 in PBEsol and 0 in the LDA. Its own record lists a doubt.", "r²SCAN+rVV10": 40.0, "PBEsol": 38.1, "LDA": 44.7}, {"member": "3 and 1", "note": "By formal charges, its ions' shifts give a polarisation in µC/cm² of 3.8 in r²SCAN+rVV10, 4.2 in PBEsol and 1.9 in the LDA. Its own record lists a doubt.", "r²SCAN+rVV10": 41.9, "PBEsol": 39.8, "LDA": 43.1}, {"member": "2 and 1", "r²SCAN+rVV10": 45.7, "PBEsol": 43.5, "LDA": 46.6}, {"member": "1 and 1", "note": "By formal charges, its ions' shifts give a polarisation in µC/cm² of 10.8 in r²SCAN+rVV10, 11.5 in PBEsol and 9.4 in the LDA. Its own record lists a doubt.", "r²SCAN+rVV10": 38.8, "PBEsol": 37.9, "LDA": 41.6}, {"member": "2 and 2", "note": "Its own record lists a doubt.", "r²SCAN+rVV10": 55.0, "PBEsol": 52.7, "LDA": 56.2}], "agreement": {"margin": 0.6, "all methods": {"on_each_member's_sign": {"agree": 5, "disagree": 0}, "on_each_pair's_order": {"agree": 8, "disagree": 1, "too_close_to_tell": 1}}, "PBEsol against r²SCAN+rVV10": {"on_each_member's_sign": {"agree": 5, "disagree": 0}, "on_each_pair's_order": {"agree": 9, "disagree": 0, "too_close_to_tell": 1}, "mean_difference": -1.88, "mean_absolute_difference_as_percent_of_the_mean_size": 4.2, "mean_absolute_difference_in_changes_between_members_as_percent_of_their_mean_size": 8.1}, "LDA against r²SCAN+rVV10": {"on_each_member's_sign": {"agree": 5, "disagree": 0}, "on_each_pair's_order": {"agree": 9, "disagree": 1}, "mean_difference": 2.16, "mean_absolute_difference_as_percent_of_the_mean_size": 4.9, "mean_absolute_difference_in_changes_between_members_as_percent_of_their_mean_size": 24.1}}}, {"quantity": "the permittivity between fields of ±1 MV/cm normal to the layers", "methods_and_checks": ["DFT in VASP at 0 K, in small ordered cells, from structures that the learned potential PET-MAD proposed. Each functional has its own relaxations. Of the checks against measurements that bear on such cells, r²SCAN+rVV10 passed none and missed 1, as the members' records say. None was of a superlattice."], "members": [{"member": "5 and 1", "note": "Its own record lists a doubt.", "r²SCAN+rVV10": 25.2, "PBEsol": 26.3, "LDA": 22.3}, {"member": "3 and 1", "note": "Its own record lists a doubt.", "r²SCAN+rVV10": 23.9, "PBEsol": 25.2, "LDA": 24.5}, {"member": "2 and 1", "r²SCAN+rVV10": 21.9, "PBEsol": 22.9, "LDA": 21.4}, {"member": "1 and 1", "note": "Its own record lists a doubt.", "r²SCAN+rVV10": 25.8, "PBEsol": 26.3, "LDA": 24.2}, {"member": "2 and 2", "note": "Its own record lists a doubt.", "r²SCAN+rVV10": 18.2, "PBEsol": 18.9, "LDA": 17.8}], "agreement": {"margin": 0.7, "all methods": {"on_each_member's_sign": {"agree": 5, "disagree": 0}, "on_each_pair's_order": {"agree": 7, "disagree": 1, "too_close_to_tell": 2}}, "PBEsol against r²SCAN+rVV10": {"on_each_member's_sign": {"agree": 5, "disagree": 0}, "on_each_pair's_order": {"agree": 9, "disagree": 0, "too_close_to_tell": 1}, "mean_difference": 0.92, "mean_absolute_difference_as_percent_of_the_mean_size": 4.0, "mean_absolute_difference_in_changes_between_members_as_percent_of_their_mean_size": 10.8}, "LDA against r²SCAN+rVV10": {"on_each_member's_sign": {"agree": 5, "disagree": 0}, "on_each_pair's_order": {"agree": 7, "disagree": 1, "too_close_to_tell": 2}, "mean_difference": -0.96, "mean_absolute_difference_as_percent_of_the_mean_size": 5.2, "mean_absolute_difference_in_changes_between_members_as_percent_of_their_mean_size": 44.3}}}]}